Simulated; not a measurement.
{"material": "amorphous Hf₉₅Al₅ oxynitride with 48% N", "family": "amorphous high-κ oxides", "design": {"base": "Hf", "second": "Al", "second_percent": 5, "third": null, "third_percent": 0, "fourth": null, "fourth_percent": 0, "nitrogen": 48}, "nominal_atomic_percent": {"Al": 1.93, "Hf": 36.64, "N": 29.49, "O": 31.94}, "method": "One cell of this glass, which learned potentials quenched from the melt and DFT then relaxed. One cell's values scatter about the glass's. Springs kept the hot anions from pairing. So fast a quench leaves more disorder than a real glass has, and the composition may really crystallise or unmix. VASP then calculated the cells in r²SCAN+rVV10 at one k-point, without spin. A cell counts as relaxed if no force is over 0.15 eV/Å. A learned potential proposes how the ions follow a strain or a field, and directions in which it slides are pinned. That can leave one cell's modulus a fifth too high. The moduli are Voigt's averages, an upper bound. Neighbours are counted within 1.32 times the cation's usual distance to its three nearest anions, and their means are over the cations. The mean bond length averages each kind of bond's median. The formation energy is from the elements' crystals and molecules, whose runs had their own cutoff and k-meshes, with no correction. The electrons' responses are plain r²SCAN's. The spectrum is of independent electrons on a finer mesh, with the empty bands raised by HSE06's shift. Tauc's line is fitted where α is 30,000 to 200,000 per cm, and no gap is given where it ends well below the cells' lowest transitions. The index is at 633 nm, from ε∞ in a finite field, with that spectrum's dispersion.", "check_against_measurements": {"summary": "Against measurements on dense films and bulk glasses of oxides and oxynitrides, this method's mean error, and its root-mean-square error in a change, were: density 1% low and 5% (45 cases); Young's modulus 18% low and 21% (29 cases); index 1% high and 3% (34 cases); dielectric constant κ 3% low and 37% (76 cases); Tauc gap 13% low and 23% (31 cases, and 1 with no value). Over amorphous materials of all sorts, they were 1% high and 2% for 50 bond lengths, and 1% high and 13% for 53 coordination numbers. No formation energy or thermal conductivity was compared.", "properties": {"density": {"bar": "met", "least_change_taken_as_resolved": "12%"}, "Young's modulus": {"bar": "missed, with an error in a change of 21% (23% among films), against a bar of 11% and 64% for predicting no change", "least_change_taken_as_resolved": "26%"}, "refractive index": {"bar": "missed, with an error in a change of 4.1% among films, against a bar of 3.5% and 19% for predicting no change", "least_change_taken_as_resolved": "7%"}, "dielectric constant κ": {"bar": "missed, with an error in a change of 37% (45% among films), against a bar of 15% and 90% for predicting no change", "least_change_taken_as_resolved": "57%"}, "Tauc gap": {"bar": "missed, with an error in a change of 23%, against a bar of 9% and 39% for predicting no change", "least_change_taken_as_resolved": "26%"}, "mean bond length": {"bar": "missed, with an error in a change of 2.7% among films, against a bar of 2% and 22% for predicting no change", "least_change_taken_as_resolved": "4%"}, "mean coordination number": {"bar": "missed, with an error in a change of 13% (15% among films), against a bar of 10% and 69% for predicting no change", "least_change_taken_as_resolved": "17%"}}}, "atoms_in_the_cell": {"Al": 2, "Hf": 35, "N": 28, "O": 31}, "density_g_per_cm3": 9.895, "youngs_modulus_gpa": 159.271, "mean_coordination": 5.973, "mean_bond_length_angstrom": 2.128, "formation_energy_ev_per_atom": -2.722, "static_dielectric_constant": 28.116, "refractive_index": 2.438, "tauc_gap_ev": 3.536, "bulk_modulus_gpa": 114.01, "shear_modulus_gpa": 62.845, "electronic_dielectric_constant": 5.606, "hse06_gap_between_levels_at_gamma_ev": 3.461, "failures": [], "structure_from_the_learned_potential": {"cubic_cell_side_angstrom": 10.642, "positions_angstrom": {"Al": [[0.755, 7.384, 1.8], [0.664, 4.709, 2.333]], "Hf": [[6.18, 6.311, 2.087], [5.893, 3.276, 4.811], [3.125, 0.276, 9.394], [6.659, 0.608, 2.993], [8.96, 5.738, 4.367], [10.171, 3.636, 7.283], [6.65, 5.811, 7.311], [3.664, 4.178, 2.486], [8.655, 8.391, 1.29], [6.23, 7.932, 9.794], [7.799, 2.937, 8.875], [1.176, 7.741, 4.686], [0.72, 0.025, 1.762], [1.641, 3.63, 10.369], [1.652, 5.885, 7.921], [7.077, 8.34, 4.348], [9.09, 0.148, 9.598], [3.333, 2.848, 7.381], [9.042, 2.715, 1.141], [4.267, 6.309, 4.998], [8.239, 0.616, 6.604], [4.78, 3.948, 9.911], [3.632, 8.514, 7.544], [6.149, 0.377, 9.992], [4.272, 8.848, 2.745], [8.996, 2.539, 4.157], [0.77, 8.36, 9.737], [3.746, 1.247, 1.859], [3.919, 0.635, 4.969], [9.073, 7.899, 6.926], [1.552, 3.424, 4.83], [9.65, 10.108, 4.127], [1.271, 0.152, 6.76], [9.102, 6.013, 9.573], [3.537, 6.586, 0.166]], "N": [[3.078, 4.408, 8.982], [10.593, 7.067, 8.324], [7.667, 6.71, 5.724], [5.399, 10.026, 4.104], [5.394, 7.392, 3.671], [7.548, 9.507, 10.33], [8.532, 4.667, 7.739], [0.275, 8.902, 2.898], [4.511, 2.347, 3.423], [10.259, 3.861, 5.187], [10.042, 1.148, 2.82], [4.825, 5.062, 0.991], [7.832, 1.609, 10.517], [3.09, 9.883, 6.174], [7.313, 1.586, 5.001], [4.766, 9.531, 9.066], [2.213, 1.778, 5.761], [8.279, 9.429, 5.653], [1.805, 9.696, 8.48], [1.907, 5.224, 1.039], [7.976, 9.702, 2.86], [8.074, 6.988, 2.959], [9.447, 1.92, 8.038], [4.975, 7.799, 1.044], [7.711, 7.227, 8.444], [10.148, 7.11, 0.466], [10.326, 9.85, 0.228], [5.349, 0.285, 1.307]], "O": [[5.321, 4.9, 3.524], [2.807, 10.588, 3.107], [2.085, 8.052, 0.799], [2.873, 4.931, 4.306], [4.553, 1.861, 9.222], [0.415, 9.336, 5.613], [0.362, 4.539, 9.021], [9.486, 9.784, 7.928], [9.637, 4.168, 2.526], [5.051, 7.347, 6.646], [9.971, 1.039, 5.513], [2.917, 7.649, 3.696], [6.977, 0.984, 8.149], [7.685, 4.192, 4.548], [8.515, 4.188, 10.448], [5.11, 6.271, 9.283], [1.657, 3.276, 2.813], [4.808, 2.066, 6.202], [7.46, 6.807, 0.412], [2.436, 6.968, 6.3], [0.511, 6.254, 3.216], [0.257, 2.331, 0.388], [7.582, 2.422, 2.528], [5.149, 4.746, 6.104], [2.623, 7.24, 9.042], [6.11, 3.942, 8.436], [1.794, 4.193, 6.759], [2.37, 0.385, 0.547], [3.404, 2.902, 0.706], [10.289, 6.781, 5.595], [2.019, 1.746, 8.428]]}}, "structure_relaxed_by_dft": {"cubic_cell_side_angstrom": 10.646, "positions_angstrom": {"Al": [[0.76, 7.429, 1.805], [0.669, 4.717, 2.329]], "Hf": [[6.195, 6.279, 2.057], [5.882, 3.302, 4.793], [3.113, 0.239, 9.422], [6.678, 0.6, 2.993], [8.975, 5.746, 4.381], [10.176, 3.636, 7.294], [6.622, 5.847, 7.326], [3.634, 4.176, 2.459], [8.679, 8.391, 1.329], [6.265, 7.956, 9.824], [7.778, 2.965, 8.878], [1.189, 7.74, 4.682], [0.634, 0.138, 1.666], [1.612, 3.559, 10.345], [1.634, 5.9, 7.888], [7.048, 8.328, 4.393], [9.104, 0.189, 9.6], [3.338, 2.842, 7.375], [9.004, 2.708, 1.181], [4.27, 6.335, 4.938], [8.233, 0.588, 6.61], [4.744, 3.771, 9.977], [3.735, 8.437, 7.6], [6.148, 0.357, 10.009], [4.279, 8.839, 2.691], [8.986, 2.561, 4.181], [0.755, 8.344, 9.734], [3.721, 1.215, 1.922], [3.964, 0.594, 5.013], [9.072, 7.886, 6.946], [1.564, 3.419, 4.839], [9.663, 10.12, 4.114], [1.302, 0.135, 6.797], [9.103, 6.015, 9.605], [3.55, 6.551, 0.062]], "N": [[3.117, 4.435, 9.034], [10.585, 7.041, 8.331], [7.69, 6.717, 5.737], [5.423, 10.011, 4.112], [5.398, 7.387, 3.592], [7.574, 9.534, 10.339], [8.518, 4.652, 7.732], [0.233, 8.936, 2.852], [4.489, 2.371, 3.433], [10.274, 3.879, 5.199], [9.931, 1.185, 2.813], [4.836, 5.035, 0.925], [7.79, 1.643, 10.533], [3.171, 9.935, 6.331], [7.295, 1.577, 4.996], [4.775, 9.535, 9.113], [2.223, 1.773, 5.799], [8.328, 9.415, 5.656], [1.783, 9.701, 8.525], [1.932, 5.135, 1.024], [7.975, 9.693, 2.889], [8.081, 7.003, 2.979], [9.437, 1.929, 8.058], [4.989, 7.74, 0.999], [7.729, 7.215, 8.46], [10.167, 7.105, 0.465], [10.295, 9.833, 0.227], [5.323, 0.248, 1.337]], "O": [[5.299, 4.908, 3.492], [2.863, 10.556, 3.205], [2.122, 7.986, 0.794], [2.851, 4.947, 4.266], [4.563, 1.806, 9.202], [0.498, 9.382, 5.565], [0.376, 4.524, 9.019], [9.497, 9.784, 7.947], [9.639, 4.183, 2.531], [5.12, 7.48, 6.453], [9.944, 1.065, 5.514], [2.929, 7.682, 3.7], [6.991, 0.983, 8.167], [7.684, 4.21, 4.546], [8.586, 4.172, 10.441], [4.998, 6.586, 9.007], [1.634, 3.248, 2.822], [4.826, 2.101, 6.204], [7.494, 6.803, 0.415], [2.468, 6.978, 6.296], [0.53, 6.277, 3.195], [0.235, 2.184, 0.414], [7.519, 2.476, 2.537], [5.138, 4.784, 6.098], [2.545, 7.255, 9.024], [6.087, 4.051, 8.541], [1.828, 4.195, 6.758], [2.377, 0.317, 0.593], [3.366, 2.83, 0.717], [10.318, 6.793, 5.61], [2.033, 1.784, 8.503]]}}, "run_times": ["melt and quench on the learned potential PET-MAD-S 1.6 (with VASP's single points, to correct its pressure), 6 runs (96 to 104 atoms): 6,501 to 12,705 s each on 4 vCPUs (AMD EPYC).", "r²SCAN+rVV10 relaxation in VASP, 6 runs (96 to 104 atoms): 348 to 1,387 s each on 16 vCPUs (AMD EPYC, Intel Xeon).", "r²SCAN response to a field in VASP, 4 runs (96 to 101 atoms): 888 to 7,275 s each on 16 vCPUs (AMD EPYC, Intel Xeon).", "r²SCAN+rVV10 force constants in VASP, 4 runs (96 to 101 atoms): 873 to 3,834 s each on 16 vCPUs (AMD EPYC).", "r²SCAN+rVV10 elastic constants in VASP, 6 runs (96 to 104 atoms): 841 to 2,433 s each on 16 vCPUs (AMD EPYC, Intel Xeon).", "HSE06 levels in VASP, 4 runs (96 to 101 atoms): 178 to 362 s each on 16 vCPUs (AMD EPYC, Intel Xeon).", "r²SCAN optical spectrum in VASP, 4 runs (96 to 101 atoms): 485 to 1,380 s each on 16 vCPUs (AMD EPYC, Intel Xeon)."]}